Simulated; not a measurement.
{"material": "Ibam V₆Si₅(110) on P2₁/c MoO₂(10-1)", "family": "joints between two conductors", "design": {"substrate": "MoO2", "film": "V6Si5", "fit": 1}, "method": "One abrupt interface between two stoichiometric slabs in vacuum, at 0 K, with the film strained to the substrate. Indices are on the axes of each space group's standard setting. Each crystal was relaxed beforehand in r²SCAN+rVV10 in VASP. The learned potential PET-MAD ranked its faces and endings, and with D3 chose the arrangement, and but for magnetic metals and some other magnets set the film's thinning and inner displacements and each slab's far face, which DFT holds as they are. r²SCAN+rVV10 in our DFT code (PAW, 480 eV, dipole correction) relaxed up to 6 Å on each side of the interface, and the same atoms of each slab alone, for up to three pairs of endings. The values are those of the pair with the highest work of separation less the cost of its two cuts, which is the potential's less what the bare slabs gain in DFT.", "check_against_measurements": {"summary": "The works were compared with published values for 30 pairs. The 6 pairs of solid elements, whose values rest on estimated surface energies, were 0.27 J/m² off (root mean square), but the 24 of a metal on a carbide, nitride or boride, mostly measured as liquid drops and then raised by 28% (the median by which the solid metals' calculated surface energies exceed their liquids' measured surface tensions), were 1.3 J/m² too high on average, and their differences hardly beat predicting none (1.15 against 1.26 J/m²). The work functions of 41 faces, nearly all of elements, were 0.31 eV off, and 0.11 eV too low on average. Works between other compounds, and the distance, are unchecked. About a fifth of the library was added after this comparison: most of its magnets, ordered alloys and semimetals, every crystal of over 24 atoms, and those with Pr, Nd or a noble gas.", "properties": {"work of separation": {"bar": "missed, with an error in a change of 1.18 J/m², against a bar of 0.45 and 1.44 for predicting no change", "least_change_taken_as_resolved": "1.45 J/m²"}, "contact potential": {"bar": "missed, with an error in a change of 0.41 eV, against a bar of 0.30 and 0.82 for predicting no change", "least_change_taken_as_resolved": "0.45 eV"}}}, "warnings": ["MoO₂ is taken to have no magnetic order, and so has no spin here, whether or not r²SCAN would give it a moment.", "Nothing tests how far the two crystals would react in time, or whether this interface could be grown. Other faces, endings or oxygen contents can give very different values."], "caution": "Some of these results are doubtful; see the notes after them.", "substrate": {"formula": "MoO2", "space_group": "P2_1/c", "lattice_lengths_A": [5.534, 4.865, 5.636], "face": "(10-1)", "cells_in_the_ending": 1, "outer_planes_before_relaxing": "O₂, Mo₂ at 1.1 Å, O₂ at 2.2 Å, O₂ at 2.5 Å (the cut goes through a plane of O₃, and leaves it partly filled, with O₂)", "on_the_relaxed_bare_face": "each element's outermost atom lies at a depth of 0.0 Å for O and 1.2 Å for Mo", "bare_work_function_eV": 4.81}, "film": {"formula": "V6Si5", "space_group": "Ibam", "lattice_lengths_A": [7.438, 15.801, 4.793], "face": "(110)", "cells_in_the_ending": 1, "outer_planes_before_relaxing": "Si, V₃Si at 0.6 Å, V at 1.1 Å, V at 1.5 Å", "on_the_relaxed_bare_face": "each element's outermost atom lies at a depth of 0.0 Å for Si and 0.7 Å for V", "note": "The lattice lengths are the unstrained crystal's, and the bare levels the strained film's.", "bare_work_function_eV": 5.0}, "fit": "2 cells of V₆Si₅(110) on 3 of MoO₂(10-1), with [001] along [010], in 81.3 Å² and 178 atoms; the film is strained by +1.5% and −4.3% in the plane and +1.4% along its normal", "values": {"work_of_separation_J_per_m2": 2.64, "shortest_distance_across_A": 1.84, "contact_potential_eV": 0.19}, "standard_errors": {}, "definitions": {"work_of_separation_J_per_m2": "The energy to part the interface into two relaxed slabs, with the film still strained.", "shortest_distance_across_A": "The shortest distance between an atom of the substrate and one of the film.", "contact_potential_eV": "The film's work function less the substrate's, on the bare faces that join."}, "search": ["the learned potential PET-MAD, with D3's dispersion, relaxed 32 placings of 2 pairs of endings, and has a work of separation of 2.50 J/m² for this one", "MoO₂ ends, before relaxing and in one cell of its face, in O₂, Mo₂ at 1.1 Å, O₂ at 2.2 Å, O₂ at 2.5 Å (the cut goes through a plane of O₃, and leaves it partly filled, with O₂)", "V₆Si₅ ends, before relaxing and in one cell of its face, in Si, V₃Si at 0.6 Å, V at 1.1 Å, V at 1.5 Å"], "other_endings": ["in the same DFT with V₆Si₅ ending in Si, Si at 0.4 Å, Si at 0.7 Å, V₃Si at 1.4 Å, which ranks 0.45 J/m² behind: contact potential +0.20 eV and work of separation 2.19 J/m², with a bare work function of 5.01 eV for V₆Si₅ and Si–O nearest across (its joined cell's furthest atom, of Si, moved 1.46 Å; less sure, for a rearranged joined cell and a rearranged bare slab)"], "bonding": "shortest distance across 1.84 Å (Si–O, the film's atom first); contacts within 1.17 times their covalent radii and 0.7 Å of both atoms' shortest: Si–O 2.5 per nm² at 1.84–1.85 Å, V–O 17.2 per nm² at 1.90–2.15 Å, Si–Mo 7.4 per nm² at 2.42–2.68 Å, V–Mo 4.9 per nm² at 2.55–2.71 Å", "structure": {"cell_A": [[4.865, 0.0, 0.0], [0.0, 16.706, 0.0], [0.0, 0.0, 40.32]], "symbols": "O O Mo Mo O O O O Mo Mo O O O O Mo Mo O O O O Mo Mo O O O O Mo Mo O O O O Mo Mo O O O O Mo Mo O O O O Mo Mo O O O O Mo Mo O O O O Mo Mo O O O O Mo Mo O O O O Mo Mo O O O O Mo Mo O O O O Mo Mo O O O O Mo Mo O O Si Si Si Si V V V V V V Si Si Si Si V V V V V V Si Si Si Si Si Si V V V V V V Si Si Si Si V V V V V V Si Si Si Si Si Si V V V V V V Si Si Si Si V V V V V V Si Si Si Si Si Si V V V V V V Si Si Si Si V V V V V V Si Si", "substrate_atoms": 90, "positions_from_the_learned_potential_A": [[2.5, 3.88, 7.23], [3.0, 1.2, 7.53], [2.45, 5.24, 8.55], [2.5, 2.65, 8.7], [1.34, 1.17, 9.42], [1.3, 3.98, 9.58], [3.79, 5.32, 9.85], [3.87, 2.63, 9.97], [0.01, 1.04, 10.96], [4.82, 4.14, 11.08], [0.97, 2.56, 11.94], [1.08, 5.42, 12.1], [3.49, 1.2, 12.27], [3.4, 4.05, 12.43], [2.39, 2.47, 13.34], [2.47, 0.0, 13.5], [1.44, 3.99, 14.37], [1.35, 1.28, 14.55], [3.78, 2.62, 14.73], [3.89, 5.47, 14.87], [0.04, 3.9, 15.79], [4.83, 1.43, 15.95], [0.98, 5.42, 16.82], [1.09, 2.71, 16.96], [3.54, 4.07, 17.23], [3.42, 1.3, 17.34], [2.41, 5.35, 18.28], [2.46, 2.85, 18.4], [0.99, 1.51, 19.32], [1.19, 4.14, 19.55], [2.5, 9.45, 7.23], [3.0, 6.76, 7.53], [2.45, 10.81, 8.55], [2.5, 8.21, 8.7], [1.34, 6.73, 9.42], [1.3, 9.55, 9.58], [3.79, 10.89, 9.85], [3.87, 8.2, 9.97], [0.01, 6.61, 10.96], [4.82, 9.7, 11.08], [0.97, 8.13, 11.94], [1.08, 10.99, 12.1], [3.49, 6.77, 12.27], [3.4, 9.62, 12.43], [2.39, 8.04, 13.34], [2.47, 5.57, 13.5], [1.45, 9.56, 14.38], [1.36, 6.85, 14.54], [3.79, 8.17, 14.71], [3.89, 11.04, 14.83], [0.02, 9.43, 15.76], [4.83, 6.98, 15.93], [0.95, 10.99, 16.67], [1.0, 8.29, 17.05], [3.43, 9.68, 17.12], [3.39, 6.89, 17.27], [2.3, 11.13, 17.95], [2.52, 8.44, 18.37], [0.97, 6.75, 19.25], [4.29, 9.29, 19.57], [2.5, 15.02, 7.23], [3.0, 12.33, 7.53], [2.45, 16.37, 8.55], [2.5, 13.78, 8.7], [1.34, 12.3, 9.42], [1.3, 15.12, 9.58], [3.79, 16.46, 9.85], [3.87, 13.77, 9.97], [0.01, 12.18, 10.96], [4.82, 15.27, 11.08], [0.97, 13.7, 11.94], [1.08, 16.56, 12.1], [3.49, 12.33, 12.27], [3.4, 15.19, 12.43], [2.39, 13.61, 13.34], [2.47, 11.14, 13.5], [1.43, 15.15, 14.36], [1.34, 12.41, 14.47], [3.76, 13.8, 14.7], [3.87, 16.62, 14.89], [0.03, 15.09, 15.77], [4.85, 12.6, 15.77], [0.96, 16.55, 16.92], [1.12, 13.84, 16.79], [3.47, 15.1, 17.2], [3.64, 12.37, 17.27], [2.47, 16.42, 18.3], [2.44, 13.66, 18.17], [0.92, 12.42, 18.83], [4.26, 15.73, 19.53], [4.33, 6.84, 33.09], [4.33, 9.17, 32.77], [1.9, 11.75, 31.99], [1.9, 7.3, 32.1], [1.9, 9.51, 31.56], [3.14, 5.38, 31.45], [0.66, 5.38, 31.45], [4.33, 11.05, 31.09], [4.34, 7.84, 30.8], [1.9, 11.76, 29.48], [1.9, 4.67, 29.48], [3.11, 9.45, 29.44], [0.69, 9.45, 29.43], [4.33, 5.98, 29.34], [1.9, 7.2, 29.35], [4.33, 11.1, 28.12], [4.33, 7.88, 27.68], [3.12, 5.25, 27.35], [0.68, 5.25, 27.35], [1.9, 9.36, 27.29], [1.9, 11.6, 27.05], [1.9, 7.17, 26.56], [4.33, 9.83, 26.18], [4.33, 12.16, 25.86], [4.33, 6.47, 25.49], [1.92, 10.38, 25.04], [4.3, 4.29, 24.74], [3.12, 8.36, 24.69], [0.71, 8.36, 24.74], [1.88, 5.73, 24.41], [4.34, 10.92, 23.91], [4.27, 6.44, 22.64], [1.84, 7.51, 22.71], [3.15, 12.57, 22.57], [0.67, 12.57, 22.54], [4.47, 8.93, 22.68], [1.93, 10.22, 22.59], [1.78, 5.69, 20.84], [4.3, 10.77, 20.99], [3.18, 8.3, 20.81], [0.72, 8.2, 20.61], [1.89, 12.47, 20.43], [4.14, 6.35, 19.87], [1.89, 10.2, 20.14], [1.89, 15.19, 33.09], [1.9, 0.82, 32.77], [4.33, 3.4, 31.99], [4.33, 15.66, 32.1], [4.33, 1.16, 31.56], [0.71, 13.73, 31.45], [3.09, 13.73, 31.45], [1.9, 2.7, 31.09], [1.91, 16.19, 30.8], [4.33, 3.4, 29.48], [4.33, 13.02, 29.48], [0.68, 1.1, 29.44], [3.12, 1.1, 29.43], [1.9, 14.33, 29.34], [4.33, 15.55, 29.35], [1.9, 2.75, 28.12], [1.9, 16.23, 27.68], [0.69, 13.6, 27.35], [3.12, 13.6, 27.35], [4.33, 1.0, 27.29], [4.33, 3.25, 27.05], [4.33, 15.52, 26.56], [1.9, 1.48, 26.18], [1.9, 3.81, 25.86], [1.9, 14.83, 25.49], [4.32, 2.04, 25.02], [1.89, 12.63, 24.71], [0.67, 0.03, 24.73], [3.12, 0.02, 24.69], [4.34, 14.08, 24.35], [1.88, 2.58, 23.93], [1.93, 14.82, 22.81], [4.41, 15.98, 22.73], [0.64, 4.24, 22.63], [3.06, 4.24, 22.59], [1.82, 0.66, 22.64], [4.28, 1.91, 22.51], [4.27, 14.26, 20.97], [1.78, 2.65, 20.94], [0.69, 0.04, 20.61], [3.16, 16.68, 20.77], [4.29, 4.17, 20.49], [1.85, 14.76, 20.24], [4.19, 1.95, 19.95]], "relaxed_positions_A": [[2.5, 3.88, 7.23], [3.0, 1.2, 7.53], [2.45, 5.24, 8.55], [2.5, 2.65, 8.7], [1.34, 1.17, 9.42], [1.3, 3.98, 9.58], [3.79, 5.32, 9.85], [3.87, 2.63, 9.97], [0.01, 1.04, 10.96], [4.82, 4.14, 11.08], [0.97, 2.56, 11.94], [1.08, 5.42, 12.1], [3.49, 1.2, 12.27], [3.4, 4.05, 12.43], [2.39, 2.47, 13.34], [2.47, 0.0, 13.5], [1.45, 4.0, 14.39], [1.36, 1.28, 14.55], [3.79, 2.63, 14.72], [3.9, 5.49, 14.87], [0.02, 3.92, 15.81], [4.83, 1.45, 15.96], [0.96, 5.45, 16.83], [1.08, 2.72, 16.97], [3.54, 4.07, 17.22], [3.4, 1.32, 17.3], [2.41, 5.36, 18.31], [2.46, 2.88, 18.41], [0.99, 1.51, 19.35], [1.21, 4.14, 19.62], [2.5, 9.45, 7.23], [3.0, 6.76, 7.53], [2.45, 10.81, 8.55], [2.5, 8.21, 8.7], [1.34, 6.73, 9.42], [1.3, 9.55, 9.58], [3.79, 10.89, 9.85], [3.87, 8.2, 9.97], [0.01, 6.61, 10.96], [4.82, 9.7, 11.08], [0.97, 8.13, 11.94], [1.08, 10.99, 12.1], [3.49, 6.77, 12.27], [3.4, 9.62, 12.43], [2.39, 8.04, 13.34], [2.47, 5.57, 13.5], [1.46, 9.56, 14.39], [1.37, 6.85, 14.54], [3.79, 8.17, 14.7], [3.91, 11.04, 14.82], [0.03, 9.44, 15.75], [4.82, 6.99, 15.94], [0.91, 11.01, 16.7], [1.01, 8.31, 17.05], [3.41, 9.7, 17.1], [3.38, 6.91, 17.27], [2.29, 11.12, 17.99], [2.52, 8.47, 18.36], [0.97, 6.75, 19.3], [4.23, 9.29, 19.59], [2.5, 15.02, 7.23], [3.0, 12.33, 7.53], [2.45, 16.37, 8.55], [2.5, 13.78, 8.7], [1.34, 12.3, 9.42], [1.3, 15.12, 9.58], [3.79, 16.46, 9.85], [3.87, 13.77, 9.97], [0.01, 12.18, 10.96], [4.82, 15.27, 11.08], [0.97, 13.7, 11.94], [1.08, 16.56, 12.1], [3.49, 12.33, 12.27], [3.4, 15.19, 12.43], [2.39, 13.61, 13.34], [2.47, 11.14, 13.5], [1.44, 15.14, 14.37], [1.35, 12.42, 14.49], [3.78, 13.82, 14.67], [3.89, 16.64, 14.88], [0.03, 15.11, 15.76], [4.84, 12.62, 15.79], [0.94, 16.57, 16.93], [1.1, 13.87, 16.81], [3.44, 15.11, 17.18], [3.51, 12.43, 17.14], [2.48, 16.44, 18.3], [2.41, 13.7, 18.16], [0.89, 12.43, 18.8], [4.23, 15.66, 19.6], [4.3, 6.84, 33.16], [4.3, 9.17, 32.84], [1.87, 11.76, 32.06], [1.87, 7.31, 32.17], [1.87, 9.52, 31.63], [3.11, 5.38, 31.52], [0.63, 5.38, 31.52], [4.3, 11.06, 31.16], [4.31, 7.84, 30.87], [1.87, 11.76, 29.55], [1.87, 4.67, 29.55], [3.08, 9.46, 29.5], [0.66, 9.46, 29.5], [4.3, 5.98, 29.41], [1.87, 7.2, 29.42], [4.3, 11.11, 28.19], [4.3, 7.88, 27.75], [3.09, 5.25, 27.42], [0.65, 5.25, 27.42], [1.87, 9.36, 27.36], [1.87, 11.61, 27.12], [1.87, 7.17, 26.63], [4.3, 9.84, 26.25], [4.3, 12.17, 25.93], [4.3, 6.48, 25.56], [1.88, 10.38, 25.1], [4.27, 4.29, 24.81], [3.08, 8.37, 24.72], [0.68, 8.37, 24.77], [1.86, 5.75, 24.47], [4.31, 10.91, 23.99], [4.26, 6.45, 22.68], [1.8, 7.53, 22.72], [3.1, 12.56, 22.61], [0.65, 12.55, 22.6], [4.43, 8.94, 22.7], [1.9, 10.2, 22.63], [1.75, 5.66, 20.92], [4.27, 10.77, 21.01], [3.15, 8.29, 20.83], [0.68, 8.21, 20.63], [1.82, 12.5, 20.47], [4.13, 6.33, 19.89], [1.82, 10.21, 20.18], [1.86, 15.2, 33.16], [1.86, 0.82, 32.84], [4.3, 3.41, 32.06], [4.3, 15.66, 32.17], [4.3, 1.17, 31.63], [0.68, 13.74, 31.52], [3.06, 13.74, 31.52], [1.87, 2.71, 31.16], [1.87, 16.19, 30.87], [4.3, 3.41, 29.55], [4.3, 13.03, 29.55], [0.65, 1.1, 29.5], [3.09, 1.1, 29.5], [1.87, 14.33, 29.41], [4.3, 15.56, 29.42], [1.87, 2.75, 28.19], [1.87, 16.24, 27.75], [0.65, 13.6, 27.42], [3.09, 13.61, 27.42], [4.3, 1.01, 27.36], [4.3, 3.26, 27.12], [4.3, 15.53, 26.63], [1.87, 1.49, 26.25], [1.87, 3.81, 25.93], [1.87, 14.83, 25.56], [4.3, 2.04, 25.08], [1.86, 12.64, 24.78], [0.65, 0.04, 24.77], [3.08, 0.04, 24.73], [4.32, 14.09, 24.4], [1.87, 2.58, 24.01], [1.89, 14.84, 22.83], [4.38, 16.0, 22.77], [0.61, 4.23, 22.69], [3.05, 4.23, 22.63], [1.78, 0.69, 22.65], [4.26, 1.92, 22.54], [4.27, 14.23, 21.06], [1.76, 2.67, 20.98], [0.67, 0.04, 20.63], [3.15, 16.68, 20.8], [4.31, 4.15, 20.55], [1.8, 14.76, 20.27], [4.17, 1.96, 19.94]], "largest_force_eV_per_A": 0.026}, "notes_on_the_results": {"warnings": ["The joined cell has rearranged, moving an atom of O in MoO₂ by 2.1 Å, and another search could end elsewhere.", "The crystals have begun to react or mix, and the values include that. These atoms have lost at least half of their shortest bonds to their own crystal, and are bonded to the other: 2 O of MoO₂ (from Mo to V).", "Alone, the slab of MoO₂ has rearranged, moving an atom of O by 1.2 Å. Its bare levels are that slab's, and the work is measured against it."]}, "run_times": ["structure search with the learned potential PET-MAD and D3 (178 atoms): 436 s on 16 vCPUs (AMD EPYC).", "r²SCAN+rVV10 relaxation of a slab in our DFT code, 5 runs (88 to 178 atoms): 188 to 1,583 s each on 16 vCPUs (AMD EPYC, Intel Xeon).", "r²SCAN+rVV10 single point of a slab in our DFT code, 5 runs (88 to 178 atoms): 71 to 301 s each on 16 vCPUs (AMD EPYC, Intel Xeon)."]}